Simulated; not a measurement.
{"property": "core-level binding energies and their shifts (XPS)", "surface": "bare Ru(0001)", "species": "Cr(CO)6 (hexacarbonylchromium), after a reaction on the surface. It is split into C4CrO4 (bonded to the surface's Ru) and 2 × CO (bonded to the surface's Ru). Within the adsorbate 2 Cr–C bonds opened.", "structure_from": "r²SCAN+rVV10 in our DFT code relaxed it, after a search with a learned potential. That search was for the whole adsorbate and met this product on the way, so other products may lie lower, and the barrier to it wasn't calculated. In that functional it lies at -4.29 eV from the clean slab and the free adsorbate.", "series": ["Core levels of the products of the adsorption of Cr(CO)6 on the close-packed faces of bare metals, changing the metal", "Core levels of the products of the adsorption of Cr(CO)6 on the metals, nitrides and oxides that meet in selective deposition, changing the surface", "Core levels of the products of the adsorption of Cr(CO)6 on Ru(0001), changing how the surface is ended"], "slab": "The slab was cut from the bulk crystal, with 4 atomic layers. The lowest 2 are held at the bulk's places. Here its cell has 64 Ru, Cr, 6 C and 6 O in all, on 1.01 nm², which makes 0.99 of the added species per nm².", "definition": "A binding energy is the energy that takes one electron out of that atom's core shell, with the other electrons relaxed and the nuclei held, as in the main line of an X-ray photoelectron spectrum (XPS). It counts from the Fermi level. For a shift from a gas, the clean face's work function is added. A shift is this line less the other, so that a positive one is a higher binding energy. Its initial-state part is the change in the depth of the shell's Kohn–Sham level without a hole, and its final-state part is the rest, which is negative where the hole is better screened. Satellites, multiplets and vibrations are left out.", "method": "Plane-wave PAW DFT in VASP 6.6.1, in r²SCAN, RPBE and PBEsol, all on that one structure, with a cutoff of 450 eV, real-space projectors, Gaussian smearing of 0.15 eV, a shifted 3×3 mesh, and the Coulomb kernel cut off across the vacuum. The PAW files are Ru, Cr_sv, C and O. Each energy is the difference of two self-consistent total energies, with and without the hole (ΔSCF). The hole is spherical and has no spin, and the rest of the core is frozen. The runs have no spin. The electron goes to the Fermi level. Our own classical correction, for a charge and its mirror image with the calculated dipole, takes out the repulsion of the hole's periodic images. Charges are Bader's, from critic2, and count the hole's own. They're only a rough guide to a shift, since a hole makes its atom's basin swell, and the border between two atoms of one element moves easily. So a species' gain of Bader electrons overstates what the hole draws from the slab, most of all where its atom is bonded to the surface. A bond here is a distance within about 0.4 Å of the sum of two covalent radii.", "scale": "The calculation gives only differences, so each functional is made to match one measured line of each element, which no shift depends on: Cr 2p3/2 at 574.26 eV from the Fermi level in chromium (as given by NIST Technical Note 1289); O 1s at 539.9 eV in H2O gas (as given by Ozaki et al., 2016); C 1s at 290.84 eV in CH4 gas (as given by Wang and Chong, 2025); Ru 3d5/2 at 280 eV from the Fermi level in ruthenium (as given by the X-Ray Data Booklet).", "known_errors": "Our lab check was on faces of metals, clean and with atoms or small molecules. r²SCAN missed 19 measured shifts of the substrate's own top atoms by 0.07 eV on average, or 20% of their mean size (RPBE by 0.06 eV and PBEsol by 0.06 eV), and by 0.1 at most, and had the right sign in 15 of the 15 of 0.2 eV or more. It missed 34 binding energies by 0.20 eV on average, or 0.05% (RPBE by 0.26 eV and PBEsol by 0.27 eV), and by 0.7 at most. In a change of those from one species or surface to another it missed by 0.29 eV, or 23% of the changes' mean size. That met our own marks. It had no case like this one, with such a species on this sort of substrate, so these values' errors may be larger. A transition metal's own line in a compound is less sure: r²SCAN missed 6 measured shifts of Ti, Cr, Fe and Co between gases by 0.45 eV on average, or 18% (HSE06 by 0.30 eV). The scale of Cr is set in a metallic crystal, and carries over to other materials less well. On such scales r²SCAN's binding energies of gases were off from measurements by -0.1 to +0.1 eV for Sn, -1.2 to -0.3 eV for Ti, -1.1 to -0.3 eV for Cr, +0.3 to +0.4 eV for Fe and +0.2 to +0.9 eV for Co (at most 0.3%), and no other element was tested. A distance between such a line and another element's has that error too, and shifts between like compounds should be surer. On the molecules by which we chose the PAW files, r²SCAN's shifts differed on average from those of all-electron PySCF, whose whole core relaxes, by 0.07 eV for Cr (1%; 2 molecules; 0.01 eV in the final-state part alone), 0.03 eV for O (2%; 8 molecules; 0.05 eV in the final-state part alone), 0.05 eV for C (1%; 10 molecules; 0.03 eV in the final-state part alone) and 0.34 eV for Ru (5%; 3 molecules; 0.07 eV in the final-state part alone). In tests on Al, Cu or Ru, a line moved by 0.02 eV on average and 0.07 at most with the holes twice as far apart, at the same coverage (6 holes, in PBEsol); by 0.01 eV on average and 0.02 at most with a finer k-mesh (6 holes, in PBEsol); by 0.04 eV on average and 0.14 at most with a cutoff of 600 eV and exact projectors (6 holes, in r²SCAN). At the top of a tall species the holes' distance moved one by 0.11 eV. No thicker slab of a metal was tested. No shift of a surface species from a free molecule was checked against measurements, and such a one also has the error of the face's vacuum level. The lines are for this coverage, and include the field of the species in the other cells. In three PBEsol tests outside metals, a quarter of the coverage moved a line by 0.14 to 0.37 eV, or 14 to 27% of the species' change to the vacuum level. A line also depends on its structure: bonds 0.02 Å shorter moved one molecule's Hf 4f by 0.22 eV.", "substrate": {"about": "Its own lines are of a hole in a supercell of 96 atoms of the bulk crystal, at the slab's calculated lattice. The scales' crystals have lattices of their own, so even a pure metal's line can differ a little from the one that sets its scale.", "binding_energy_eV": {"Ru 3d5/2": {"r²SCAN": 279.99, "RPBE": 280.0, "PBEsol": 279.99}}, "clean_face's_work_function_eV": {"r²SCAN": 5.05, "RPBE": 4.87, "PBEsol": 5.17}, "work_function_with_the_species_in_r²SCAN_eV": 5.97}, "lines": [{"line": "Cr 2p3/2", "atom": "Cr1", "which_is": "Cr in C4CrO4, bonded to 4 C, and to 3 Ru of the surface", "atoms_like_it_with_itself": 1, "bond_lengths_ang": {"C": [1.87, 1.88, 1.89, 1.91], "surface Ru": [2.38, 2.72, 2.72]}, "height_over_the_clean_face's_outermost_heavy_atom_ang": 2.1, "binding_energy_eV": {"r²SCAN": 573.67, "RPBE": 573.74, "PBEsol": 573.71}, "shifts": [{"from": "free Cr(CO)6's Cr bonded to 6 C", "eV": {"r²SCAN": -2.95, "RPBE": -2.98, "PBEsol": -2.81}, "initial-state_part_in_r²SCAN_eV": -0.13, "final-state_part_in_r²SCAN_eV": -2.82}], "in_r²SCAN": {"bader_charge_without_and_with_the_hole_e": [1.14, 0.84], "species'_gain_of_bader_electrons_with_the_hole": 1.03, "correction_for_the_hole's_images_already_included_eV": 0.0}}, {"line": "O 1s", "atom": "O2", "which_is": "O in C4CrO4, bonded to C, and to Ru of the surface", "atoms_like_it_with_itself": 1, "bond_lengths_ang": {"C": [1.22], "surface Ru": [2.19]}, "height_over_the_clean_face's_outermost_heavy_atom_ang": 2.2, "binding_energy_eV": {"r²SCAN": 530.88, "RPBE": 530.9, "PBEsol": 531.05}, "shifts": [{"from": "free Cr(CO)6's O bonded to C", "eV": {"r²SCAN": -3.99, "RPBE": -3.91, "PBEsol": -3.68}, "initial-state_part_in_r²SCAN_eV": -0.95, "final-state_part_in_r²SCAN_eV": -3.04}], "in_r²SCAN": {"bader_charge_without_and_with_the_hole_e": [-1.14, -0.75], "species'_gain_of_bader_electrons_with_the_hole": 0.87, "correction_for_the_hole's_images_already_included_eV": 0.0}}, {"line": "O 1s", "atom": "O3", "which_is": "O in C4CrO4, bonded to C, and to Ru of the surface", "atoms_like_it_with_itself": 1, "bond_lengths_ang": {"C": [1.21], "surface Ru": [2.24]}, "height_over_the_clean_face's_outermost_heavy_atom_ang": 2.2, "binding_energy_eV": {"r²SCAN": 531.34, "RPBE": 531.33, "PBEsol": 531.46}, "shifts": [{"from": "free Cr(CO)6's O bonded to C", "eV": {"r²SCAN": -3.52, "RPBE": -3.48, "PBEsol": -3.26}, "initial-state_part_in_r²SCAN_eV": -0.49, "final-state_part_in_r²SCAN_eV": -3.03}], "in_r²SCAN": {"bader_charge_without_and_with_the_hole_e": [-1.16, -0.77], "species'_gain_of_bader_electrons_with_the_hole": 0.87, "correction_for_the_hole's_images_already_included_eV": 0.0}}, {"line": "C 1s", "atom": "C4", "which_is": "C in CO, bonded to O, and to 3 Ru of the surface", "atoms_like_it_with_itself": 2, "bond_lengths_ang": {"O": [1.19], "surface Ru": [2.05, 2.08, 2.19]}, "height_over_the_clean_face's_outermost_heavy_atom_ang": 1.4, "binding_energy_eV": {"r²SCAN": 285.01, "RPBE": 284.98, "PBEsol": 285.18}, "shifts": [{"from": "free Cr(CO)6's C bonded to O and Cr", "eV": {"r²SCAN": -3.5, "RPBE": -3.37, "PBEsol": -3.21}, "initial-state_part_in_r²SCAN_eV": -0.44, "final-state_part_in_r²SCAN_eV": -3.06}], "in_r²SCAN": {"bader_charge_without_and_with_the_hole_e": [0.64, -0.04], "species'_gain_of_bader_electrons_with_the_hole": 1.16, "correction_for_the_hole's_images_already_included_eV": 0.0}}, {"line": "C 1s", "atom": "C5", "which_is": "C in C4CrO4, bonded to O and Cr, and to 2 Ru of the surface", "atoms_like_it_with_itself": 1, "bond_lengths_ang": {"O": [1.22], "Cr": [1.91], "surface Ru": [2.28, 2.33]}, "height_over_the_clean_face's_outermost_heavy_atom_ang": 1.9, "binding_energy_eV": {"r²SCAN": 284.83, "RPBE": 284.83, "PBEsol": 285.05}, "shifts": [{"from": "free Cr(CO)6's C bonded to O and Cr", "eV": {"r²SCAN": -3.69, "RPBE": -3.52, "PBEsol": -3.33}, "initial-state_part_in_r²SCAN_eV": -0.46, "final-state_part_in_r²SCAN_eV": -3.23}], "in_r²SCAN": {"bader_charge_without_and_with_the_hole_e": [0.49, -0.17], "species'_gain_of_bader_electrons_with_the_hole": 1.06, "correction_for_the_hole's_images_already_included_eV": 0.0}}, {"line": "C 1s", "atom": "C6", "which_is": "C in C4CrO4, bonded to O and Cr, and to Ru of the surface", "atoms_like_it_with_itself": 1, "bond_lengths_ang": {"O": [1.21], "Cr": [1.89], "surface Ru": [2.23]}, "height_over_the_clean_face's_outermost_heavy_atom_ang": 2.0, "binding_energy_eV": {"r²SCAN": 285.04, "RPBE": 284.99, "PBEsol": 285.22}, "shifts": [{"from": "free Cr(CO)6's C bonded to O and Cr", "eV": {"r²SCAN": -3.47, "RPBE": -3.36, "PBEsol": -3.17}, "initial-state_part_in_r²SCAN_eV": -0.17, "final-state_part_in_r²SCAN_eV": -3.3}], "in_r²SCAN": {"bader_charge_without_and_with_the_hole_e": [0.57, -0.1], "species'_gain_of_bader_electrons_with_the_hole": 1.04, "correction_for_the_hole's_images_already_included_eV": 0.0}}, {"line": "O 1s", "atom": "O7", "which_is": "O in CO, bonded to C", "atoms_like_it_with_itself": 2, "bond_lengths_ang": {"C": [1.19]}, "height_over_the_clean_face's_outermost_heavy_atom_ang": 2.5, "binding_energy_eV": {"r²SCAN": 530.26, "RPBE": 530.27, "PBEsol": 530.37}, "shifts": [{"from": "free Cr(CO)6's O bonded to C", "eV": {"r²SCAN": -4.61, "RPBE": -4.54, "PBEsol": -4.35}, "initial-state_part_in_r²SCAN_eV": -1.29, "final-state_part_in_r²SCAN_eV": -3.32}], "in_r²SCAN": {"bader_charge_without_and_with_the_hole_e": [-1.08, -0.73], "species'_gain_of_bader_electrons_with_the_hole": 0.95, "correction_for_the_hole's_images_already_included_eV": 0.0}}, {"line": "C 1s", "atom": "C8", "which_is": "C in C4CrO4, bonded to O and Cr", "atoms_like_it_with_itself": 2, "bond_lengths_ang": {"O": [1.14], "Cr": [1.87]}, "height_over_the_clean_face's_outermost_heavy_atom_ang": 3.5, "binding_energy_eV": {"r²SCAN": 285.3, "RPBE": 285.16, "PBEsol": 285.36}, "shifts": [{"from": "free Cr(CO)6's C bonded to O and Cr", "eV": {"r²SCAN": -3.21, "RPBE": -3.19, "PBEsol": -3.02}, "initial-state_part_in_r²SCAN_eV": -0.73, "final-state_part_in_r²SCAN_eV": -2.48}], "in_r²SCAN": {"bader_charge_without_and_with_the_hole_e": [0.93, 0.32], "species'_gain_of_bader_electrons_with_the_hole": 0.93, "correction_for_the_hole's_images_already_included_eV": -0.01}}, {"line": "O 1s", "atom": "O9", "which_is": "O in C4CrO4, bonded to C", "atoms_like_it_with_itself": 2, "bond_lengths_ang": {"C": [1.14]}, "height_over_the_clean_face's_outermost_heavy_atom_ang": 4.4, "doubt": "The hole draws much of an electron from the slab, although it lies over 4 Å above the surface. That state may be weak in a spectrum, whose main line would then lie higher.", "binding_energy_eV": {"r²SCAN": 531.78, "RPBE": 531.75, "PBEsol": 531.82}, "shifts": [{"from": "free Cr(CO)6's O bonded to C", "eV": {"r²SCAN": -3.09, "RPBE": -3.06, "PBEsol": -2.91}, "initial-state_part_in_r²SCAN_eV": -0.78, "final-state_part_in_r²SCAN_eV": -2.31}], "in_r²SCAN": {"bader_charge_without_and_with_the_hole_e": [-1.12, -0.72], "species'_gain_of_bader_electrons_with_the_hole": 0.91, "range_of_the_like_atoms'_initial-state_shifts_from_this_one_eV": [0.0, 0.1], "correction_for_the_hole's_images_already_included_eV": -0.03}}, {"line": "Ru 3d5/2", "atom": "Ru10", "which_is": "surface Ru bonded to 9 Ru, and to 2 C and Cr of the species", "atoms_like_it_with_itself": 2, "bond_lengths_ang": {"Ru": "2.64 to 2.79", "species C": [2.08, 2.28], "species Cr": [2.72]}, "height_over_the_clean_face's_outermost_heavy_atom_ang": 0.1, "binding_energy_eV": {"r²SCAN": 279.71, "RPBE": 279.74, "PBEsol": 279.74}, "shifts": [{"from": "the substrate's own line", "eV": {"r²SCAN": -0.29, "RPBE": -0.25, "PBEsol": -0.25}, "initial-state_part_in_r²SCAN_eV": -0.33, "final-state_part_in_r²SCAN_eV": 0.04}], "in_r²SCAN": {"bader_charge_without_and_with_the_hole_e": [0.1, -0.2], "correction_for_the_hole's_images_already_included_eV": 0.0}}, {"line": "Ru 3d5/2", "atom": "Ru11", "which_is": "surface Ru bonded to 9 Ru, and to C and Cr of the species", "atoms_like_it_with_itself": 1, "bond_lengths_ang": {"Ru": "2.59 to 2.72", "species C": [2.23], "species Cr": [2.38]}, "height_over_the_clean_face's_outermost_heavy_atom_ang": 0.0, "binding_energy_eV": {"r²SCAN": 279.85, "RPBE": 279.85, "PBEsol": 279.85}, "shifts": [{"from": "the substrate's own line", "eV": {"r²SCAN": -0.15, "RPBE": -0.14, "PBEsol": -0.14}, "initial-state_part_in_r²SCAN_eV": -0.2, "final-state_part_in_r²SCAN_eV": 0.05}], "in_r²SCAN": {"bader_charge_without_and_with_the_hole_e": [-0.11, -0.4], "correction_for_the_hole's_images_already_included_eV": 0.0}}, {"line": "Ru 3d5/2", "atom": "Ru12", "which_is": "surface Ru bonded to 9 Ru, and to C of the species", "atoms_like_it_with_itself": 4, "bond_lengths_ang": {"Ru": "2.56 to 2.82", "species C": [2.18]}, "height_over_the_clean_face's_outermost_heavy_atom_ang": 0.0, "binding_energy_eV": {"r²SCAN": 279.6, "RPBE": 279.62, "PBEsol": 279.63}, "shifts": [{"from": "the substrate's own line", "eV": {"r²SCAN": -0.39, "RPBE": -0.38, "PBEsol": -0.36}, "initial-state_part_in_r²SCAN_eV": -0.35, "final-state_part_in_r²SCAN_eV": -0.04}], "in_r²SCAN": {"bader_charge_without_and_with_the_hole_e": [0.09, -0.21], "range_of_the_like_atoms'_initial-state_shifts_from_this_one_eV": [-0.02, 0.05], "correction_for_the_hole's_images_already_included_eV": 0.0}}, {"line": "Ru 3d5/2", "atom": "Ru13", "which_is": "surface Ru bonded to 9 Ru, and to O of the species", "atoms_like_it_with_itself": 2, "bond_lengths_ang": {"Ru": "2.58 to 2.73", "species O": [2.24]}, "height_over_the_clean_face's_outermost_heavy_atom_ang": 0.0, "binding_energy_eV": {"r²SCAN": 279.78, "RPBE": 279.78, "PBEsol": 279.81}, "shifts": [{"from": "the substrate's own line", "eV": {"r²SCAN": -0.22, "RPBE": -0.21, "PBEsol": -0.18}, "initial-state_part_in_r²SCAN_eV": -0.17, "final-state_part_in_r²SCAN_eV": -0.05}], "in_r²SCAN": {"bader_charge_without_and_with_the_hole_e": [0.14, -0.15], "correction_for_the_hole's_images_already_included_eV": 0.0}}], "agreement_of_the_functionals": {"shifts_whose_sign_they_agree_on": 13, "shifts_whose_sign_they_disagree_on": 0, "their_mean_span": "0.19 eV, or 7% of the shifts' mean size"}, "clean_face's_top_atoms'_binding_energies_in_r²SCAN_eV": ["Ru bonded to 9 Ru, 0.0 Å deep: 279.65", "Ru bonded to 12 Ru, 2.0 Å deep: 280.16"], "structure": {"about": "In Å, with z along the outward normal. The atoms with lines are numbered, and the rest of the species and the slab's nearest atoms follow.", "cell_ang": [[10.788, 0.0, 0.0], [-5.394, 9.343, 0.0], [0.0, 0.0, 21.0]], "atoms": ["Cr1 0.00 0.00 0.00", "O2 0.03 3.10 0.03", "O3 -0.95 -2.92 0.07", "C4 2.82 2.02 -0.70", "C5 0.05 1.89 -0.20", "C6 -0.50 -1.82 -0.13", "O7 2.94 2.42 0.41", "C8 -1.25 0.08 1.39", "O9 -2.01 0.08 2.24", "Ru10 1.35 1.29 -1.98", "Ru11 0.02 -1.03 -2.15", "Ru12 -2.68 3.72 -2.11", "Ru13 -1.30 -3.36 -2.10", "C -2.73 2.04 -0.71", "O -2.88 2.39 0.41", "C 1.39 -0.14 1.25", "O 2.25 -0.24 2.00", "Ru 4.14 1.29 -2.09", "Ru -1.30 1.31 -2.00", "Ru -4.09 1.28 -2.08", "Ru 0.03 3.68 -2.08", "Ru 2.73 3.71 -2.10", "Ru -4.02 4.42 -4.17", "Ru -1.31 4.43 -4.16", "Ru -1.32 -4.92 -4.16", "Ru -1.33 -0.23 -4.21", "Ru 1.39 -0.24 -4.20", "Ru 0.03 -2.60 -4.22", "Ru -2.67 -2.59 -4.17", "Ru -3.99 5.97 -2.16", "Ru -2.67 2.09 -4.20", "Ru -1.31 6.00 -2.13", "Ru -5.36 3.66 -2.15", "Ru 0.04 2.09 -4.18", "Ru 2.73 -1.04 -2.13", "Ru -2.69 -1.03 -2.14", "Ru 2.73 2.09 -4.19", "Ru -4.03 -3.34 -2.13"]}, "run_times": ["the ground state of a slab in VASP, in PBEsol and then RPBE and then r²SCAN (77 atoms): 1,986 s on 16 vCPUs (AMD EPYC).", "a core hole of a slab in VASP, in PBEsol and then RPBE and then r²SCAN, 13 runs (77 atoms): 1,490 to 3,178 s each on 16 vCPUs (AMD EPYC, Intel Xeon)."]}